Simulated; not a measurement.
{"formula": "La4GaTeS2", "space_group": "P2/m", "property": "relaxed structure and formation energy", "method": {"name": "r²SCAN+rVV10", "program": "dft"}, "notes": ["A learned potential took the relaxation's first steps, and DFT finished it. No distortion of lower symmetry was looked for, except any that an order of spins or orbitals brings, so the crystal may be unstable against one.", "The values with spin–orbit coupling rest on a further run, with no atom moved. All the others leave it out.", "The hull is built from a list of measured and predicted phases of these elements, in the same method. Most of those were relaxed by a learned potential and then loosely by DFT, which in a few left the potential's cell as it was.", "The states at the Fermi level are averaged over about 0.1 eV.", "A label such as La1 counts that element's sites, in the structure's order.", "Our list of phases has no other structure of this formula, so none was compared."], "values": {"formation_energy_eV_per_atom": -1.81, "energy_above_hull_meV_per_atom": 68, "cohesive_energy_eV_per_atom": 5.39, "band_gap_eV": 0.0, "states_at_fermi_level_per_eV_per_atom": 0.53, "unenhanced_sommerfeld_coefficient_mJ_per_K2_per_mol_of_atoms": 1.25, "density_g_per_cm3": 5.88, "volume_Å3_per_atom": 28.83, "magnetic_order": "none", "formation_energy_with_spin_orbit_eV_per_atom": -1.809, "band_gap_with_spin_orbit_eV": 0.0, "states_at_fermi_level_with_spin_orbit_per_eV_per_atom": 0.53, "dimensions_of_bonding": 3, "is_polar": false, "nearest_neighbours_Å": {"La–S": 2.94, "La–Ga": 3.08, "La–Te": 3.17}, "neighbours": {"La1": "3 S (2 at 2.94 and 1 at 3.09 Å), 1 Ga at 3.08 Å and 2 Te at 3.19 Å", "La2": "3 S (1 at 2.98 and 2 at 3.02 Å), 2 Ga at 3.10 Å and 1 Te at 3.17 Å [LaS₃Te, with angles of 88, 89, 93 and 178°]", "Ga": "6 La (2 at 3.08 and 4 at 3.10 Å) [octahedron, angles 86 to 94°]", "Te": "6 La (2 at 3.17 and 4 at 3.19 Å)", "S1": "6 La (4 at 2.94 and 2 at 2.98 Å)", "S2": "6 La (4 at 3.02 and 2 at 3.09 Å)"}, "lowest_mixture_of_other_formulas": [{"formula": "LaS", "space_group": "Fm-3m", "share_of_atoms": 0.5, "formation_energy_eV_per_atom": -2.466, "structure_is_from": "the Materials Project"}, {"formula": "La6GaTe5", "space_group": "C2/m", "share_of_atoms": 0.237, "formation_energy_eV_per_atom": -1.68, "structure_is_from": "Alexandria"}, {"formula": "La3Ga2", "space_group": "C2/c", "share_of_atoms": 0.132, "formation_energy_eV_per_atom": -0.59, "structure_is_by_analogy": true}, {"formula": "La2Ga2Te", "space_group": "R-3m", "share_of_atoms": 0.132, "formation_energy_eV_per_atom": -1.283, "structure_is_by_analogy": true}], "energy_above_that_mixture_meV_per_atom": 68}, "structure": {"cell": {"a": 7.505, "b": 4.237, "c": 7.652, "beta": 108.59}, "sites": [["La", "2m", 0.2701, 0, 0.7704], ["La", "2n", 0.2642, 0.5, 0.2487], ["Ga", "1a", 0, 0, 0], ["Te", "1f", 0, 0.5, 0.5], ["S", "1e", 0.5, 0.5, 0], ["S", "1g", 0.5, 0, 0.5]], "relaxed_in": "r²SCAN+rVV10", "before_relaxation": {"source": "a calculated one from the Alexandria database", "space_group": "P2/m", "cell": {"a": 7.546, "b": 4.253, "c": 7.627, "beta": 108.56}, "sites": [["La", "2m", 0.2728, 0, 0.7689], ["La", "2n", 0.2671, 0.5, 0.2509], ["Ga", "1a", 0, 0, 0], ["Te", "1f", 0, 0.5, 0.5], ["S", "1e", 0.5, 0.5, 0], ["S", "1g", 0.5, 0, 0.5]]}}, "notes_on_the_results": {"notes": ["Through its 2 Te and 3 S, La1 shares edges with 8 La, and corners with 9 La (La–S/Te–La 90 to 180°). Through its 1 Te and 3 S, La2 shares edges with 5 La, and corners with 10 La (La–S/Te–La 89 to 180°). That count leaves out Ga.", "The formation energy is relative to double hcp La, α-Ga, trigonal Te and orthorhombic S₈.", "No lower state came from starting with parallel spins."], "on_the_method": {"known_error": "On compounds with a large volume per atom in our tests, it missed measured formation enthalpies by 0.06 eV per atom and volumes by 1.7% on average. Its competing phases and elements may have used any of our builds. Put on one zero, their energies agreed within 0.13 meV per atom in nine of ten, but about one magnetic run in fifty ended in another state."}}, "run_times": {"relaxation_and_ground_state": ["The learned potential PET-MAD, first guess at the structure, which DFT may not use (8 atoms): 13 s on 4 vCPUs (AMD EPYC).", "r²SCAN+rVV10 single point, 2 runs (8 atoms): 14 s (144 k-points, light settings) and 18 s (48 k-points, spin-polarised) on 4 vCPUs (AMD EPYC).", "r²SCAN+rVV10 single point, 3 runs (8 atoms): from 9 s to 13 s (both of those: 144 k-points, spin-polarised, light settings) on 16 vCPUs (AMD EPYC), summing to 33 s.", "r²SCAN+rVV10 relaxation (8 atoms, 168 k-points, 5 steps): 15 s on 16 vCPUs (AMD EPYC).", "r²SCAN+rVV10 single point with band energies (8 atoms, 200 k-points, bands at 295 k-points): 16 s on 16 vCPUs (AMD EPYC).", "r²SCAN+rVV10 single point with density of states (8 atoms, 80 k-points, 640-point k-mesh for the density of states): 11 s on 16 vCPUs (AMD EPYC).", "r²SCAN+rVV10+SOC single point with density of states (8 atoms, 80 k-points, 640-point k-mesh for the density of states): 35 s on 16 vCPUs (AMD EPYC).", "Together these used 32 vCPU-minutes."]}}